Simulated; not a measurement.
{"formula": "CuMg2InS4", "space_group": "I-42m", "property": "elastic stiffness", "method": {"name": "r²SCAN, from the stresses under strains of about 1% with the atoms relaxed, at 0 K", "program": "dft", "known_error": "In our tests of r²SCAN on semiconductors and insulators without moments, the bulk modulus was typically 6% from the measured one (167 crystals), and the shear modulus 4%, mostly too high (57)."}, "notes": ["The constants are the independent ones, in Voigt's notation, with x along a and y in the plane of a and b.", "The first three moduli are a polycrystal's, as Hill's means of Reuss's and Voigt's bounds, and they give the sound speeds and the Debye temperature. The hydrostatic bulk modulus is a single crystal's, in the limit of zero pressure. The minimum conductivity is Cahill's estimate of what vibrations alone would carry in the same solid fully disordered, at high temperature, and isn't the crystal's.", "An elastically stable crystal can still have unstable vibrations.", "The remaining notes are on the crystal's structure and ground state.", "r²SCAN puts Cu's and Ag's filled d levels too high, so such a compound's gap is typically 0.6 to 1.1 eV too narrow, and can close."], "structure": {"cell": {"a": 5.609, "c": 11.159}, "sites": [["Cu", "2a", 0, 0, 0], ["Mg", "4d", 0, 0.5, 0.25], ["In", "2b", 0, 0, 0.5], ["S", "8i", 0.2385, 0.2385, 0.1223]], "relaxed_in": "r²SCAN", "starting_structure": "a calculated one, made by putting other elements into a structure from the Materials Project or the Crystallography Open Database and relaxing it with the learned potential PET-OMat"}, "values": {"bulk_modulus_GPa": 65.5, "shear_modulus_GPa": 23.2, "young_modulus_GPa": 62.2, "poisson_ratio": 0.34, "elastically_stable": true, "elastic_constants_GPa": {"C11": 82.6, "C12": 57.8, "C13": 56.3, "C33": 83.7, "C44": 33.5, "C66": 35.0}, "density_g_per_cm3": 3.36, "hydrostatic_bulk_modulus_GPa": 65.5, "bulk_modulus_bounds_GPa": [65.5, 65.5], "shear_modulus_bounds_GPa": [20.7, 25.6], "universal_anisotropy_index": 1.2, "bulk_over_shear_modulus": 2.83, "young_moduli_along_x_y_z_GPa": [35.9, 35.9, 38.5], "linear_compressibilities_along_x_y_z_per_TPa": [5.06, 5.06, 5.14], "longitudinal_sound_speed_km_per_s": 5.36, "transverse_sound_speed_km_per_s": 2.63, "mean_sound_speed_km_per_s": 2.95, "debye_temperature_K": 314, "minimum_lattice_thermal_conductivity_W_per_m_K": 0.75}, "ground_state": {"method": "r²SCAN", "program": "dft", "energy_above_hull_meV_per_atom": 28, "magnetic_order": "none"}, "run_times": {"this_property": ["r²SCAN relaxation in a fixed cell for the elastic constants, 2 runs (8 atoms, 5×5×5 k-mesh, 5 steps): 8 to 9 s each on 16 vCPUs (AMD EPYC).", "r²SCAN relaxation in a fixed cell for the elastic constants, 2 runs (8 atoms, 5×5×5 k-mesh, 5 steps): 13 to 36 s each on 4 vCPUs.", "Together these used 7.8 vCPU-minutes."]}}